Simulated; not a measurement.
{"formula": "LaPO4", "space_group": "P2_1/c", "property": "relaxed structure and ground state", "method": {"name": "optB88-vdW", "program": "VASP 6.6.1", "in_general": "The crystal is relaxed with density functional theory in VASP, a plane-wave PAW code, using optB88-vdW, a nonlocal van der Waals functional, with spin. DFT starts from a learned potential's guess (PET-MAD or PET-OMat) where that lies near the starting structure, and from the starting structure too where the guess goes far. A few collinear magnetic orders are tried wherever a moment survives, and the relaxation keeps the starting symmetry unless such an order lowers it. All this is at 0 K, for perfectly ordered crystals, without zero-point energy, spin–orbit coupling or a Hubbard U. VASP gives the energies, forces and stresses, and our own optimiser moves the atoms and the cell, with the stress corrected for the finite cutoff."}, "values": {"volume_Å3_per_atom": 12.92, "density_g_per_cm3": 5.01, "formation_energy_eV_per_atom": -3.243, "band_gap_eV": 4.59, "least_direct_gap_eV": 4.59, "magnetic_order": "none"}, "structure": {"cell": {"a": 6.535, "b": 7.102, "c": 8.317, "beta": 126.58}, "sites": [["La", "4e", 0.1801, 0.1597, 0.2814], ["P", "4e", 0.3094, 0.6637, 0.196], ["O", "4e", 0.1179, 0.668, 0.6193], ["O", "4e", 0.1961, 0.5072, 0.2515], ["O", "4e", 0.3301, 0.6075, 0.0257], ["O", "4e", 0.4149, 0.2144, 0.1272]], "relaxed_in": "optB88-vdW", "starting_structure": "a measured one from the Crystallography Open Database", "before_relaxation": {"space_group": "P2_1/c", "cell": {"a": 6.503, "b": 7.071, "c": 8.28, "beta": 126.59}, "sites": [["La", "4e", 0.1809, 0.1603, 0.2815], ["P", "4e", 0.3074, 0.6639, 0.1953], ["O", "4e", 0.1165, 0.6685, 0.6201], ["O", "4e", 0.1974, 0.5077, 0.2497], ["O", "4e", 0.327, 0.6071, 0.0252], ["O", "4e", 0.4176, 0.2168, 0.1277]]}}, "measured": ["Measured at an unlisted temperature: a = 6.503 Å, b = 7.071 Å, c = 8.280 Å and β = 126.59° (Ni et al., American Mineralogist 80, 21, 1995; COD 9001647). The relaxed volume is 1.4% larger. In the measured cell, the relaxed fractional coordinates put every atom within 0.03 Å of its measured place."], "notes_on_the_results": {"notes": ["Relaxed LaPO₄: space group P2_1/c, 24 atoms in the primitive cell, 12.92 Å³ per atom, 5.01 g/cm³", "Neighbours: La has 9 O at 2.48 to 2.81 Å [1 more O at 3.20 Å]. P has 4 O (1 at 1.54, 2 at 1.55 and 1 at 1.57 Å). O1 has 1 P at 1.57 Å and 3 La (1 at 2.60, 1 at 2.68 and 1 at 2.81 Å). O2 has 1 P at 1.55 Å and 2 La at 2.49 and 2.55 Å. O3 has 1 P at 1.55 Å and 2 La at 2.51 and 2.61 Å. O4 has 1 P at 1.54 Å and 2 La at 2.48 and 2.55 Å.", "Formation energy: −3.243 eV per atom, from double hcp La (space group P6_3/mmc), black P (space group Cmce; measured enthalpies start from red P or else from white P, which lies higher) and O₂ molecules.", "Magnetism: no moments survive from a start with parallel spins.", "Band gap (optB88-vdW): 4.59 eV, direct, at the zone-boundary point k = (0.5, 0, 0). The conduction bands are as low at a point near k = (0.34, 0, −0.36), to within 0.01 eV. Here k is in the reciprocal axes of the conventional cell."]}, "run_times": {"this_calculation": ["VASP, optB88-vdW single point, 2 runs (24 atoms): 81 s (16 k-points, spin-polarised, light settings) and 2.8 min (72 k-points) on 32 vCPUs.", "The learned potential PET-OMat, finite-difference Hessian to precondition DFT's relaxation (24 atoms): 22 s on 4 vCPUs (AMD EPYC).", "VASP, optB88-vdW relaxation (24 atoms, 16 k-points, 4 steps): 3.6 min on 32 vCPUs (AMD EPYC).", "VASP, optB88-vdW single point with band energies (24 atoms, 36 k-points, bands at 126 k-points): 8.0 min on 32 vCPUs (Intel Xeon).", "Together these used 8.4 vCPU-hours."]}}